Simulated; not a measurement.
{"formula": "TbNi3Ga2", "space_group": "P6/mmm", "property": "Bader charges", "method": {"name": "r²SCAN, with Bader's analysis of the density", "program": "our DFT code", "known_error": "In our tests on ten compounds of lanthanides with 4f in the core, our DFT code's charge on the lanthanide was 0.03 to 0.08 e higher than VASP's, and no other element's differed by more."}, "notes": ["Sites are numbered by element in the order of the structure's list, and are given only where an element's atoms differ by 0.05 e or more.", "A Bader charge is not an oxidation state: in a salt it's usually smaller, and in an alloy it also counts how the atoms share the space.", "Our own script averages the atoms' charges, and gives any maximum of the density on a bond between two like atoms of a non-metal or metalloid to those atoms.", "Electrons between the atoms, as in an electride, count as an atom's unless the density has a maximum there.", "The remaining notes are on the crystal's structure and ground state.", "Tb is calculated as trivalent, with its 4f electrons held in the core, so their moment and levels are left out. Its PAW file is pslibrary's, regenerated with an added f projector that was set by agreement with VASP."], "values": {"mean_charges_e": {"Tb": 1.57, "Ni": -0.52, "Ga": 0.0}, "charges_of_unlike_sites_e": {"Tb1": 1.47, "Tb2": 1.62, "Ni1": -0.42, "Ni2": -0.58}, "mean_basin_volumes_Å3": {"Tb": 16.6, "Ni": 14.0, "Ga": 14.6}}, "structure": {"cell": {"a": 8.852, "c": 3.89}, "sites": [["Tb", "1a", 0, 0, 0], ["Tb", "2d", "1/3", "2/3", 0.5], ["Ni", "3f", 0.5, 0, 0], ["Ni", "6l", 0.1796, 0.3592, 0], ["Ga", "6k", 0.3159, 0, 0.5]], "relaxed_in": "r²SCAN", "starting_structure": "a calculated one from the Materials Project"}, "ground_state": {"method": "r²SCAN", "program": "our DFT code", "energy_above_hull_meV_per_atom": 11, "magnetic_order_without_4f_moments": "none"}, "notes_on_the_results": {"notes": ["The remaining notes are on the crystal's structure and ground state.", "The crystal lies 11 meV per atom above another structure of this formula, one from the Materials Project in space group P-62m."]}, "run_times": {"this_property": ["Our DFT code, r²SCAN single point with Bader charges (18 atoms, 468 k-points): 29 s on 16 vCPUs (AMD EPYC)."]}}